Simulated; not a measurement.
{"formula": "RbCl2F7", "space_group": "P-1", "property": "refractive index and optical absorption", "method": {"name": "r²SCAN by independent particles, moved to HSE06's gap, without excitons, local fields, phonons or spin–orbit coupling", "program": "dft", "known_error": "In our tests on 54 crystals with direct gaps over 1.2 eV, it missed the refractive index measured below the gap by 3% on average, while Abbe numbers were about a quarter too high, and absorption near the edge was often only half the measured."}, "notes": ["Local fields, which are strong in a molecule or a molecular ion, would lower the index most along its bonds, and can halve the birefringence.", "The onsets rest on HSE06's gap, which is too narrow in such halides, and leave out excitons, which lower a real edge and so take back part of that error. In our tests on five, that gap lay from 1.5 eV under the measured edge of absorption to 0.3 above it.", "Coordinates of k are in the reciprocal axes of the conventional cell.", "The remaining notes are on the crystal's structure and ground state.", "The gap of a halide in r²SCAN is typically 25 to 35% too narrow, by our tests."], "caution": "The crystal's structure or ground state is in some doubt; see the notes after the results.", "structure": {"cell": {"a": 7.726, "b": 7.152, "c": 7.917, "alpha": 110.82, "beta": 119.14, "gamma": 96.87}, "sites": [["Rb", "2i", 0.0795, 0.2912, 0.2918], ["Cl", "2i", 0.248, 0.3211, 0.8485], ["Cl", "2i", 0.4538, 0.9206, 0.6596], ["F", "2i", 0.1366, 0.4318, 0.9739], ["F", "2i", 0.1801, 0.77, 0.5216], ["F", "2i", 0.2342, 0.1188, 0.9253], ["F", "2i", 0.2516, 0.5272, 0.7711], ["F", "2i", 0.2682, 0.9447, 0.2028], ["F", "2i", 0.3883, 0.193, 0.6851], ["F", "2i", 0.4969, 0.6856, 0.6158]], "relaxed_in": "r²SCAN", "starting_structure": "a guess, made by putting other elements into another crystal's structure, and relaxing or resizing it with learned potentials"}, "values": {"refractive_index_at_long_wavelengths": 1.64, "electronic_permittivity": 2.72, "refractive_index_at_589_nm": 1.67, "refractive_index_at_589_nm_by_polarisation": {"nearly perpendicular to the ab plane": 1.48, "at 33° from a": 1.71, "at 26° from b": 1.82}, "birefringence_at_long_wavelengths": 0.312, "birefringence_at_589_nm": 0.34, "abbe_number": 31, "onset_of_direct_absorption_at_1_per_μm_eV": 4.97, "onset_above_band_gap_eV": 0.13, "onset_of_direct_absorption_at_10_per_μm_eV": 5.81, "direct_absorption_at_589_nm_per_μm": 0, "efficiency_of_an_ideal_solar_cell_0.5_μm_thick_by_direct_absorption_percent": 0.0}, "ground_state": {"method": "r²SCAN", "program": "dft", "energy_above_hull_meV_per_atom": 3, "magnetic_order": "none"}, "notes_on_the_results": {"notes": ["Every transition is moved up by 1.51 eV, which makes the least direct gap 4.86 eV, as in HSE06. That is also its band gap, to within 0.02 eV.", "The transition across r²SCAN's least direct gap, at the zone-boundary point k = (0.5, 0.5, −0.5), is forbidden or nearly so: its Kane energy 2|p|²/m is under 0.01 eV. The first transition at that point whose mean Kane energy is 1 eV or more lies 0.96 eV higher.", "Some polarisation reaches 1 per μm at 4.94 eV, and at 5.90 eV all of them do, a spread of 0.96 eV. The first polarisation lies at 40° from a and the last at 41° from c, 78° apart. In between, the strongest absorption falls back to 0.62 per μm, at 5.66 eV.", "Up to 12 eV, the mean ε₂, smoothed by 0.1 eV, has 5 peaks, of which the lowest in energy and the most prominent are 0.55 at 5.1 eV, 3.4 at 6.0 eV, 6.2 at 7.3 eV and 3.2 at 9.3 eV.", "The mean indices, the absorption, its onsets and the efficiency are from n and k averaged over the three principal polarisations, whose permittivities are the eigenvalues of the complex tensor. The electronic permittivity is the mean of those eigenvalues in the static limit, and so needn't be the mean index squared.", "At photon energies where a polarisation has a negative ε₁ and an ε₂ under 0.05, it reflects light and hardly absorbs it, so its k counts as zero in the absorption, the onsets and the efficiency.", "The remaining notes are on the crystal's structure and ground state.", "The crystal's relaxation moved far from the starting structure."]}, "run_times": {"this_property": ["HSE06 single point with band energies (20 atoms, 3×3×3 k-mesh, bands at 8 k-points): 13 s on 16 vCPUs (AMD EPYC).", "r²SCAN single point with independent-particle optics (20 atoms, 4×4×4 k-mesh, 140 bands, k·p interpolation between the k-points): 27 s on 16 vCPUs (Intel Xeon).", "r²SCAN single point with independent-particle optics (20 atoms, 4×4×4 k-mesh, 1 k-point for the optics, 34 empty bands): 8 s on 16 vCPUs (AMD EPYC).", "Together these used 13 vCPU-minutes."]}}